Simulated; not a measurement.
{"series": "Reduction of M(VI) with 1 × fluoride, at a net charge of −1, to M(V), with a proton for each electron", "what_changes": "the element M", "about": "These values are gathered from the members' own records, and the series may have further members that aren't given here. A pair of members is compared in the methods that have both. The methods disagree on it if two put it in opposite orders, each by more than any stated margin, and it's otherwise too close to tell if one is within that margin. Signs are counted likewise. A percentage is null where the mean size is within the margin. Agreement between methods doesn't show that they're right.", "quantities": [{"quantity": "standard potential against the hydrogen electrode, in V, with 12 outer waters", "methods_and_checks": ["Single points in def2-TZVPD and SMD water, with any CCSD(T) in a local approximation (DLPNO) and near its basis limit, on B3LYP-D4's structures and vibrations of the lowest forms that a learned potential proposed, at 25 °C. Any CCSD(T) has ωB97M-V's outer waters. All methods share their arrangements, which scatter by about 6 kJ/mol a solute, so small differences between members may be chance. Against 76 potentials that were measured, or follow from measured constants, ωB97M-V's values with 12 outer waters were 0.20 V off on average (34% of their mean size), with a mean error of +0.12. The other methods' average misses were: PBE0-D3(BJ) 0.19, r²SCAN-D4 0.31, CCSD(T) 0.08 (on 12). Between like-charged cases that differ only in the ion or the ligand, the 104 changes were off by 35% of their measured mean size, and 96% of the 83 of 0.2 V or more had the right sign. Within one oxidation state, the 46 changes were off by 14% of their measured mean size, and 100% of the 35 of 0.2 V or more had the right sign. The check of ωB97M-V, whose marks were 0.3 V, 50% and 85%, was passed."], "members": [{"member": "Mo", "note": "[MoO₃F(H₂O)₂]⁻ + H⁺ + e⁻ ⇌ [MoOF(OH)₃(H₂O)]⁻.", "ωB97M-V": 0.26, "PBE0-D3(BJ)": 0.08, "r²SCAN-D4": -0.27}, {"member": "W", "note": "[WO₂F(OH)₂(H₂O)]⁻ + H⁺ + e⁻ ⇌ [WOF(OH)₃]⁻ + H₂O.", "ωB97M-V": -0.55, "PBE0-D3(BJ)": -0.57, "r²SCAN-D4": -0.98}], "agreement": {"margin": 0.05, "all methods": {"on_each_member's_sign": {"agree": 1, "disagree": 1}, "on_each_pair's_order": {"agree": 1, "disagree": 0}}, "PBE0-D3(BJ) against ωB97M-V": {"on_each_member's_sign": {"agree": 2, "disagree": 0}, "on_each_pair's_order": {"agree": 1, "disagree": 0}, "mean_difference": -0.1, "mean_absolute_difference_as_percent_of_the_mean_size": 24.7, "mean_absolute_difference_in_changes_between_members_as_percent_of_their_mean_size": 19.8}, "r²SCAN-D4 against ωB97M-V": {"on_each_member's_sign": {"agree": 1, "disagree": 1}, "on_each_pair's_order": {"agree": 1, "disagree": 0}, "mean_difference": -0.48, "mean_absolute_difference_as_percent_of_the_mean_size": 118.5, "mean_absolute_difference_in_changes_between_members_as_percent_of_their_mean_size": 12.3}}}, {"quantity": "standard potential against the hydrogen electrode, in V, with no outer waters", "methods_and_checks": ["Single points in def2-TZVPD and SMD water, with any CCSD(T) in a local approximation (DLPNO) and near its basis limit, on B3LYP-D4's structures and vibrations of the lowest forms that a learned potential proposed, at 25 °C. Each species' form was chosen by ωB97M-V, allowing for outer waters, and so needn't be its lowest without them, or in another method. Against 76 potentials that were measured, or follow from measured constants, ωB97M-V's values with no outer waters were 0.47 V off on average (83% of their mean size), with a mean error of +0.43. The other methods' average misses were: PBE0-D3(BJ) 0.36, r²SCAN-D4 0.27, LC-ωPBE-D3(BJ) 0.44, CCSD(T) 0.29 (on 12). Between like-charged cases that differ only in the ion or the ligand, the 104 changes were off by 29% of their measured mean size, and 99% of the 83 of 0.2 V or more had the right sign. Within one oxidation state, the 46 changes were off by 18% of their measured mean size, and 100% of the 35 of 0.2 V or more had the right sign. The check of ωB97M-V, whose marks were 0.3 V, 50% and 85%, was missed."], "members": [{"member": "Mo", "note": "[MoO₃F(H₂O)]⁻ + H₂O + H⁺ + e⁻ ⇌ [MoOF(OH)₃(H₂O)]⁻.", "ωB97M-V": 0.1, "PBE0-D3(BJ)": -0.11, "r²SCAN-D4": -0.39, "LC-ωPBE-D3(BJ)": 0.16}, {"member": "W", "note": "[WO₂F(OH)₂(H₂O)]⁻ + H⁺ + e⁻ ⇌ [WOF(OH)₃]⁻ + H₂O.", "ωB97M-V": -0.37, "PBE0-D3(BJ)": -0.41, "r²SCAN-D4": -0.76, "LC-ωPBE-D3(BJ)": -0.27}], "agreement": {"margin": 0.05, "all methods": {"on_each_member's_sign": {"agree": 1, "disagree": 1}, "on_each_pair's_order": {"agree": 1, "disagree": 0}}, "PBE0-D3(BJ) against ωB97M-V": {"on_each_member's_sign": {"agree": 1, "disagree": 1}, "on_each_pair's_order": {"agree": 1, "disagree": 0}, "mean_difference": -0.125, "mean_absolute_difference_as_percent_of_the_mean_size": 53.2, "mean_absolute_difference_in_changes_between_members_as_percent_of_their_mean_size": 36.2}, "r²SCAN-D4 against ωB97M-V": {"on_each_member's_sign": {"agree": 1, "disagree": 1}, "on_each_pair's_order": {"agree": 1, "disagree": 0}, "mean_difference": -0.44, "mean_absolute_difference_as_percent_of_the_mean_size": 187.2, "mean_absolute_difference_in_changes_between_members_as_percent_of_their_mean_size": 21.3}, "LC-ωPBE-D3(BJ) against ωB97M-V": {"on_each_member's_sign": {"agree": 2, "disagree": 0}, "on_each_pair's_order": {"agree": 1, "disagree": 0}, "mean_difference": 0.08, "mean_absolute_difference_as_percent_of_the_mean_size": 34.0, "mean_absolute_difference_in_changes_between_members_as_percent_of_their_mean_size": 8.5}}}]}